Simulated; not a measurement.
{"film": "amorphous InGaZnO₄ of low density (5.24 g/cm³)", "defect": "one H in an oxygen vacancy", "method": "Plane-wave PAW DFT in VASP 6.6.1, with the potentials In_d, Ga_d_GW, Zn, O and H, at 450 eV, in a periodic amorphous cell of about 72 metal atoms, made self-consistent at the one k-point (¼, ¼, ¼). Each run begins with a rough one in PBEsol, which in a charged cell gives a BRMIX warning, as it starts from neutral atoms. Every run is a single point at a structure that r²SCAN relaxed in our DFT code, in a cell that a learned potential had quenched. A defect's structure is a minimum from a search about one site. It needn't be the lowest there, nor its charge the stable one. The cell has one defect for about 100 O, and a uniform background cancels any charge. Its O are matched to the perfect film's by the least movement, which also names any vacant site, and a distance from the defect is from the nearest of that site and its H. r²SCAN and LAK are meta-GGAs, and HSE06 is a screened hybrid. A quadrupole coupling, as NMR sees it, is C_Q = eQV_zz/h, where V_zz is the largest principal value in size of the electric field gradient at the nucleus, with the atoms at rest and no spin. η is that tensor's asymmetry, from 0 to 1, and near 1 the sign of C_Q means little. Q is 2.85783 for ²H, −25.58 for ¹⁷O, 772 for ¹¹⁵In, 107 for ⁷¹Ga and 122 for ⁶⁷Zn, in mb (Pyykkö, Mol. Phys. 116, 1328, 2018), the last good to 8%. The cores are frozen, so their polarisation is left out. The atoms described are any H, any hydroxyl's O, the nearest metal to any H on metal and, where electrons are trapped, the nearby metal or pair of metals whose spheres gain most s electrons in r²SCAN. Beside an H, those must also match the metals that hold the electrons in our DFT code. If that leaves no O or no metal, the most changed one is added, which is that within 4 Å whose 1s level the defect moves most, up or down. In, Ga and Zn count as bonded to O within 2.65, 2.35 and 2.5 Å, and to H within 2.45, 2.2 and 2.25, and H to O within 1.3.", "film's_making": "The film is modelled by 8 cubic, periodic and stoichiometric cells of 168 atoms, with no surface and no hydrogen of their own. A learned potential cooled each from a melt, at 10 K/ps from 1,900 to 700 K, in a swollen box that it then released, which left it less dense, with wider voids. r²SCAN relaxed the cells to zero pressure, though a cube keeps a shear stress of about 1 GPa, and aged them: it put a vacancy (neutral, and +2) or a proton at each O, or a hydride beside each metal atom, relaxed, undid that and relaxed again, and kept any form that was over 0.04 eV lower with no O–O or metal–metal bond. A wider search can still find lower ones. A sputtered or ALD film isn't made so, and its structure may differ.", "known_errors": "Against PySCF's r²SCAN with all electrons in 11 small molecules, the gradients at In, Ga and Zn were on average 10 to 12% too small with the usual potentials, and 2 to 4% with semicore ones, which free the next s and p shells. With either they were about 4% too small at O, and 3% too large at H. In four cells of amorphous InGaZnO₄, semicore potentials raised In's by 10%, Ga's by 9% and Zn's by 4%. No value here is corrected for that. In five defects' cells with the usual potentials, a cutoff of 600 eV or four k-points moved an element's in r²SCAN by under 1% on average. No larger cell was tried, and no second code has repeated a film.", "lab_check": "Against seven measured couplings of Zn, Ga and O in crystalline oxides and hydroxides, r²SCAN's median miss was 20%, which misses our bar of 15%, LAK's 20% and HSE06's 18%. r²SCAN's were 20 to 26% too small at three Ga, 43% at the one Zn, and up to 17% too large at three O. With semicore potentials, which we tried afterwards, its median miss was 18%. We found none at In or H, or in a film.", "series": "Quadrupole couplings: single H atoms in oxygen vacancies in amorphous InGaZnO₄ of low density (5.24 g/cm³)", "cell": {"name": "cell 8, site 117", "atoms_with_no_defect": "In24 Ga24 Zn24 O96", "side_Å": 13.34, "film's_density_g/cm³": 5.24}, "charge": "−1", "hydrogen_is": "H on metal", "metals_about_the_vacant_site_in_the_perfect_film": "InZn2", "atoms_within_4_Å_of_the_defect_or_described_below,_by_their_numbers_in_this_cell,_xyz_in_Å": "the vacant site: -2.91 2.03 -1.20; H 167: 0.00 0.00 0.00; Zn 62: -1.49 -0.46 0.20; In 7: -3.28 3.70 -0.93; Zn 67: -3.96 1.27 0.01; Zn 54: -4.08 1.48 -2.54; O 86: -1.31 3.12 -0.43; In 4: 0.95 -0.88 -1.64; O 102: -2.91 -0.15 -2.24; Zn 59: -0.43 2.07 -1.74; O 141: -0.24 0.47 -2.72; O 93: 2.71 -0.57 -0.53; O 89: 0.65 -2.77 -0.82; O 134: -2.93 0.20 1.18; O 77: -2.18 -2.17 -0.48; O 160: -3.85 2.61 -4.21; O 149: -3.66 4.95 -2.68; O 143: -5.28 4.37 -0.40; O 106: -5.86 1.05 0.36; O 110: -5.65 0.21 -2.47; O 164: 2.50 1.67 -2.21; O 125: -2.54 5.64 -0.17; Ga 36: -3.67 -1.67 -1.46; Zn 63: -2.71 4.32 -4.22; Ga 32: 3.66 0.96 -0.93; In 9: -1.75 -0.50 -3.99", "about_this_form": ["Its H is bonded as at charge +1, and metals nearby trap the two further electrons. Except in Ga-rich films with no In, such forms nearly always lie over their site's form at +1 in HSE06, even with the Fermi level at the conduction edge."], "nuclei": [{"nucleus": "²H of atom 167", "is": "an H on metal", "neighbours_(and_how_many_O_each_metal_has)": "Zn at 1.57 Å (2 O), In at 2.09 Å (4 O); nearest O at 2.77 and 2.82 Å", "C_Q_MHz": {"r²SCAN": 0.065, "LAK": 0.067, "HSE06": 0.066}, "η": {"r²SCAN": 0.26, "LAK": 0.26, "HSE06": 0.26}}, {"nucleus": "¹⁷O of atom 93", "is": "the most changed O within 4 Å", "neighbours_(and_how_many_O_each_metal_has)": "Ga at 1.85 Å (4 O), In at 2.06 Å (4 O), In at 2.10 Å (4 O)", "from_the_defect_Å": 2.82, "in_the_perfect_film": "Ga at 1.85 Å (4 O), In at 2.05 Å (5 O), In at 2.13 Å (5 O)", "moved_from_there_Å": 0.38, "in_the_perfect_film_in_r²SCAN": {"C_Q_MHz": 3.13, "η": 0.15}, "C_Q_MHz": {"r²SCAN": 4.35, "LAK": 3.95, "HSE06": 4.5}, "η": {"r²SCAN": 0.22, "LAK": 0.23, "HSE06": 0.23}}, {"nucleus": "⁶⁷Zn of atom 62", "is": "the nearest metal to an H on metal", "neighbours": "O at 1.86 and 1.97 Å; H at 1.57 Å; nearest metal Ga at 2.99 Å", "from_the_defect_Å": 1.57, "in_the_perfect_film": "O at 1.86, 1.87 and 1.97 Å; nearest metal Zn at 2.83 Å", "moved_from_there_Å": 0.13, "in_the_perfect_film_in_r²SCAN": {"C_Q_MHz": 53.1, "η": 0.44}, "C_Q_MHz": {"r²SCAN": 51.8, "LAK": 52.3, "HSE06": 52.8}, "η": {"r²SCAN": 0.54, "LAK": 0.52, "HSE06": 0.57}}, {"nucleus": "⁶⁷Zn of atom 67", "is": "a metal with a share of the trapped electrons", "neighbours": "O at 1.89 and 1.95 Å; nearest metal Zn at 2.56 Å", "from_the_defect_Å": 1.77, "in_the_perfect_film": "O at 1.92, 1.95, 1.95 and 2.20 Å; nearest metal Zn at 2.83 Å", "moved_from_there_Å": 0.36, "s_electrons_gained_in_r²SCAN": 0.08, "in_the_perfect_film_in_r²SCAN": {"C_Q_MHz": 37.9, "η": 0.22}, "C_Q_MHz": {"r²SCAN": 46.0, "LAK": 47.0, "HSE06": 47.5}, "η": {"r²SCAN": 0.35, "LAK": 0.33, "HSE06": 0.36}}, {"nucleus": "⁶⁷Zn of atom 54", "is": "a metal with a share of the trapped electrons", "neighbours": "O at 2.01, 2.02 and 2.03 Å; nearest metal Zn at 2.56 Å", "from_the_defect_Å": 1.86, "in_the_perfect_film": "O at 1.93, 2.01, 2.02 and 2.03 Å; nearest metal Zn at 2.92 Å", "moved_from_there_Å": 0.42, "s_electrons_gained_in_r²SCAN": 0.05, "in_the_perfect_film_in_r²SCAN": {"C_Q_MHz": 15.9, "η": 0.43}, "C_Q_MHz": {"r²SCAN": -10.7, "LAK": -10.5, "HSE06": -10.8}, "η": {"r²SCAN": 0.8, "LAK": 0.83, "HSE06": 0.84}}], "other_atoms_within_4_Å": {"columns": "the atom (and its neighbours), its distance from the defect in Å, C_Q in MHz in the perfect film in r²SCAN, the same here in r²SCAN, LAK and HSE06, and η here in r²SCAN", "rows": ["In 7 (4 O, was 5 O) 1.73 337 335 336 361 0.20", "O 86 (In2Zn) 2.08 2.58 2.96 2.77 3.04 0.71", "In 4 (4 O and 1 H, was 5 O) 2.09 -77 -226 -223 -242 0.02", "O 102 (InGaZn) 2.41 5.07 4.92 4.66 5.03 0.24", "Zn 59 (3 O, was 4 O) 2.53 35.2 50.2 50.8 51.0 0.53", "O 141 (In2Zn, was InZn2) 2.77 5.27 6.06 5.72 6.26 0.23", "O 89 (In3) 2.96 4.74 4.97 4.49 5.29 0.80", "O 134 (Zn3) 3.00 3.07 3.98 3.76 4.04 0.31", "O 77 (InGaZn) 3.12 5.25 4.70 4.37 4.93 0.20", "O 160 (GaZn3) 3.20 2.07 -2.72 -2.62 -2.71 0.57", "O 149 (In2Zn2) 3.36 -1.11 1.90 1.87 1.98 0.76", "O 143 (In2Ga) 3.42 5.50 5.54 5.21 5.71 0.60", "O 106 (InGaZn) 3.48 4.94 5.55 5.20 5.70 0.40", "O 110 (GaZn3) 3.52 -2.64 -3.04 -2.89 -3.17 0.89", "O 164 (InGa2) 3.73 5.36 -5.09 -4.88 -5.20 0.29", "O 125 (In2Zn2) 3.78 -1.53 0.93 0.94 0.89 0.72", "Ga 36 (4 O) 3.78 -13.7 14.2 14.2 14.6 0.68", "Zn 63 (4 O) 3.79 -22.3 -28.2 -28.6 -29.2 0.87", "Ga 32 (4 O) 3.90 15.6 15.2 15.2 15.8 0.92", "In 9 (5 O, was 4 O) 3.94 260 -191 -189 -201 0.91"]}, "run_times": ["r²SCAN ground state, with core levels and field gradients, in VASP, 2 runs (168 atoms): 573 to 762 s each on 16 vCPUs (AMD EPYC).", "LAK ground state, with core levels and field gradients, in VASP (168 atoms): 4,181 s on 16 vCPUs (AMD EPYC).", "HSE06 ground state, with core levels and field gradients, in VASP (168 atoms): 2,477 s on 16 vCPUs (Intel Xeon)."]}